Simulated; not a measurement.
{"formula": "Co2FeGa", "space_group": "Fm-3m", "property": "relaxed structure and ground state", "method": {"name": "RPBE", "program": "dft", "in_general": "The crystal is relaxed with density functional theory in a plane-wave PAW code, using RPBE, a GGA functional, with spin. DFT starts from a learned potential's guess (PET-MAD or PET-OMat) where that lies near the starting structure, and from the starting structure too where the guess goes far. A few collinear magnetic orders are tried wherever a moment survives, and the relaxation keeps the starting symmetry unless such an order lowers it. All this is at 0 K, for perfectly ordered crystals, without zero-point energy, spin–orbit coupling, a Hubbard U or long-range dispersion forces."}, "structure": {"cell": {"a": 5.772}, "sites": [["Co", "8c", 0.25, 0.25, 0.25], ["Fe", "4a", 0, 0, 0], ["Ga", "4b", 0.5, 0.5, 0.5]], "relaxed_in": "RPBE", "starting_structure": "a measured one from the Crystallography Open Database", "before_relaxation": {"space_group": "Fm-3m", "cell": {"a": 5.737}, "sites": [["Co", "8c", 0.25, 0.25, 0.25], ["Fe", "4a", 0, 0, 0], ["Ga", "4b", 0.5, 0.5, 0.5]]}}, "values": {"volume_Å3_per_atom": 12.02, "density_g_per_cm3": 8.41, "formation_energy_eV_per_atom": -0.217, "band_gap_eV": 0.0, "magnetic_order": "ferromagnetic", "net_spin_moment_μB_per_formula_unit": 5.05, "largest_atomic_spin_moment_μB": 2.82}, "measured": ["Measured at an unlisted temperature: a = 5.737 Å (Buschow et al., Journal of Magnetism and Magnetic Materials 38, 1, 1983; COD 1524168). The relaxed volume is 1.8% larger."], "notes_on_the_results": {"notes": ["Relaxed Co₂FeGa: space group Fm-3m, 4 atoms in the primitive cell, 12.02 Å³ per atom, 8.41 g/cm³", "Neighbours: Co has 4 Fe at 2.50 Å, 4 Ga at 2.50 Å and 6 Co at 2.89 Å. Fe has 8 Co at 2.50 Å and 6 Ga at 2.89 Å. Ga has 8 Co at 2.50 Å and 6 Fe at 2.89 Å.", "Formation energy: −0.217 eV per atom, from ferromagnetic hcp Co (space group P6_3/mmc), ferromagnetic bcc Fe (space group Im-3m) and α-Ga (space group Cmce).", "Magnetism: ferromagnetic, with a net moment of 5.05 μB per formula unit (μ₀M = 1.225 T). The moments within atomic spheres, whose radii are about 0.4 of each atom's shortest bond and so grow with it, are Co 1.23, Fe 2.82, Ga −0.05 μB.", "This is the lowest state found from nine collinear starts. On the structure relaxed from parallel spins, rougher runs with fewer k-points give the states these energies in meV per Co or Fe atom, by the share of pairs that are opposed: parallel, 0; 1/4 of Co–Fe at 2.50 Å and 1/3 of Co–Co at 2.89 Å, +120; 1/4 of Co–Fe at 2.50 Å and half of Co–Co at 2.89 Å, +142. With each relaxed and with the full k-points, the best other state of short period lies 138 meV per Co or Fe atom higher. An order that turns over less often, as with two layers up and two down, or unevenly, as with one spin in four, lies closer to parallel spins, at +120 meV per Co or Fe atom in the rougher runs, but isn't counted as the best other state. The list leaves out further states, from +171 up.", "Band gap (RPBE): none, so it is a metal. Its electrons could fill whole bands, but these overlap the next by at least 1.66 eV. The density of states at the Fermi level, averaged over about 0.1 eV, is 0.29 per eV per atom. Its spin polarisation is 53%, in favour of the majority spin. It isn't a half-metal: the minority spin has a gap of 0.13 eV, but the Fermi level lies 0.13 eV below it."]}, "run_times": {"this_calculation": ["RPBE single point, 9 runs: from 5 s (4 atoms, 6×6×6 k-mesh, spin-polarised) to 24 s (16 atoms, 216 k-points, spin-polarised, light settings) on 4 vCPUs (Intel Xeon), summing to 1.7 min.", "RPBE relaxation, 2 runs (4 atoms, spin-polarised): 12 s (9×9×9 k-mesh, 5 steps) and 16 s (16×16×16 k-mesh, 4 steps) on 4 vCPUs (Intel Xeon).", "RPBE relaxation (8 atoms, 500 k-points, spin-polarised, 6 steps): 9 s on 16 vCPUs (Intel Xeon).", "RPBE single point, 3 runs (spin-polarised, light settings): from 7 s to 20 s (both of those: 4 atoms, 9×9×9 k-mesh) on 4 vCPUs (Intel Xeon), summing to 39 s.", "RPBE single point with band energies, 2 runs (4 atoms, 16×16×16 k-mesh, spin-polarised): 11 s (bands at 5 k-points) and 12 s (bands at 145 k-points) on 4 vCPUs (Intel Xeon).", "Together these used 15 vCPU-minutes."]}}